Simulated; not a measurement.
{"formula": "Sc2Cr2Ge2C", "space_group": "C2/m", "property": "plasma frequency and Fermi velocity", "method": {"name": "r²SCAN", "program": "The DFT code and BoltzTraP2 26.3.1", "known_error": "In our tests on 28 metals, its plasma frequencies missed the measured ones by 13% in the median and were mostly too high, most of all in the magnets Fe and FeSn, at 1.7 and 2.6 times the measured."}, "notes": ["BoltzTraP2 interpolated the bands from 1990 irreducible k-points. The sums over the Fermi surface are at 300 K, without spin–orbit coupling. The plasma frequency is Drude's, unscreened. All electrons are taken to have one mean free path λ, which isn't calculated. Correlations that make electrons heavier are left out.", "These are the figures of the magnetic order that is given, and can change much with that order.", "The remaining notes are on the crystal's structure and ground state.", "r²SCAN puts the magnetic metals Cr, Fe and Co too low in energy beside many of their compounds, so one that has been made can seem unstable, most of all where that element is among its competing phases.", "r²SCAN can give a metal moments that are too large, or that the real one lacks, and can choose the wrong order."], "caution": "The crystal's structure or ground state is in some doubt; see the notes after the results.", "structure": {"cell": {"a": 10.395, "b": 3.685, "c": 6.729, "beta": 123.91}, "sites": [["Sc", "4i", 0.436, 0, 0.7206], ["Cr", "4i", 0.2038, 0, 0.0744], ["Ge", "4i", 0.1418, 0, 0.6568], ["C", "2a", 0, 0, 0]], "relaxed_in": "r²SCAN", "starting_structure": "a calculated one from the Alexandria database"}, "values": {"plasma_frequency_eV": 2.07, "rms_fermi_velocity_1e5_m_per_s": 2.6, "resistivity_times_mean_free_path_1e-16_ohm_m2": 31.1, "lowest_plasma_frequency_eV": 1.46, "highest_plasma_frequency_eV": 2.7, "resistivity_times_mean_free_path_along_best_axis_1e-16_ohm_m2": 18.5, "resistivity_times_mean_free_path_along_worst_axis_1e-16_ohm_m2": 61.6}, "ground_state": {"method": "r²SCAN", "program": "dft", "energy_above_hull_meV_per_atom": 46, "magnetic_order": "antiferromagnetic"}, "notes_on_the_results": {"notes": ["The plasma frequency is 2.70 eV along b, 1.86 at 18° from c and 1.46 at 18° from the normal to the bc plane, with a root mean square of 2.07. On their own k-mesh, these sums have 0.37 states per eV and atom at the Fermi level.", "The resistivity times λ is 18.5 × 10⁻¹⁶ Ω m² along b, 38.1 at 10° from c and 61.6 at 10° from the normal to the bc plane, with a harmonic mean of 31.1.", "The remaining notes are on the crystal's structure and ground state.", "The crystal lies 46 meV per atom above another structure of this formula, one from Alexandria in space group I4/mmm."]}, "run_times": {"this_property": ["r²SCAN single point with band energies, 10 runs (14 atoms, 576 k-points, spin-polarised): from 32 s (bands at 264 k-points) to 2.8 min (bands at 320 k-points) on 16 vCPUs, summing to 14 min.", "BoltzTraP2, band interpolation and Boltzmann transport, 4 runs (14 atoms, 12 bands): from 3 s (264 irreducible k-points) to 19 s (1,990 irreducible k-points) on 4 vCPUs (AMD EPYC), summing to 32 s.", "Together these used 3.7 vCPU-hours."]}}